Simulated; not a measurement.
{"formula": "Ca3Ag4", "space_group": "R-3", "property": "optical response and colour of a metal", "method": {"name": "r²SCAN", "program": "dft", "known_error": "In our tests on 21 metals, its reflectance near 633 nm missed the measured one by 4 percentage points in the median, but by 19 to 28 in copper, TiN and AuAl₂, and in an earlier test by 38 in VN."}, "notes": ["The spectrum is that of independent particles, without local fields or spin–orbit coupling. The free electrons' damping isn't calculated, but taken as 0.1 eV. The transitions between bands are smeared by 0.1 eV, and their lifetimes, which would smooth peaks and dips, are left out.", "A reflectance is a flat surface's at normal incidence, and the colour is that of its mirror reflection in daylight. They and ε are means over polarisations. The film is free-standing and has that mean ε, and the sunlight is AM1.5G. The sphere is far smaller than the wavelength, and a value for a range is a mean over photon energy.", "r²SCAN puts the filled d bands of Ag too high, so any transitions from them begin too low, in a true metal by some tenths of an eV.", "The lowest plasmon is taken as the first energy at which ε₁ rises through zero with an ε₂ under 2, or under 5 if that zero is sharp. The strongest peak of energy loss can lie far higher."], "structure": {"cell": {"a": 14.088, "c": 5.949}, "sites": [["Ca", "18f", 0.0462, 0.2102, 0.2367], ["Ag", "3a", 0, 0, 0], ["Ag", "3b", 0, 0, 0.5], ["Ag", "18f", 0.0571, 0.2811, 0.7276]], "relaxed_in": "r²SCAN", "starting_structure": "a calculated one, made by putting other elements into a structure from the Materials Project or the Crystallography Open Database and relaxing it with the learned potential PET-OMat"}, "values": {"unscreened_plasma_energy_of_free_electrons_eV": 3.74, "polarisation_of_plasmon_and_onset": "none, as they are those of the mean ε", "lowest_plasmon_eV": 4.21, "interband_onset_eV": null, "width_of_clear_window_above_plasmon_eV": 0.0, "reflectance_percent": {"450 nm": 68, "550 nm": 74, "633 nm": 75, "650 nm": 75}, "permittivity_at_633_nm": {"ε1": -13, "ε2": 9.2}, "interband_ε2": {"0.5 eV": 106, "0.75 eV": 49, "1 eV": 37, "1.25 eV": 24, "1.5 eV": 16, "2 eV": 8.5, "3 eV": 2.9, "5 eV": 3.2}, "plasmonic_quality_−ε1/ε2_at_633_nm": 1.4, "colour_CIELAB": {"L*": 89, "a*": 0, "b*": 4, "C*": 4}, "sunlight_absorbed_by_an_opaque_piece_percent": 25, "daylight_through_a_10_nm_film_percent": 44, "width_of_hyperbolic_range_eV": 0.0, "absorption_of_a_small_sphere_in_water_um2_per_um3": {"400 to 700 nm": 40, "700 to 1350 nm": 4.1}, "mean_interband_ε2_from_800_to_2500_nm": 40}, "ground_state": {"method": "r²SCAN", "program": "dft", "energy_above_hull_meV_per_atom": 32, "magnetic_order": "none"}, "notes_on_the_results": {"notes": ["With the transitions between bands, the lowest plasmon lies at 4.21 eV, where the mean ε₁ rises through zero and ε₂, with the free electrons' part, is 1.7. By axis, the lowest plasmons are: 4.17 eV across c and 4.27 eV along c.", "Up to 8 eV, the mean ε₂ of the transitions between bands has a local peak of 3.8 at 6.0 eV. It is already over 1 at 0.3 eV, the lowest energy that is looked at, so no onset is given. It is over 1 at the plasmon, so no clear window, in which it would stay under 1, opens there.", "Between 0.5 and 5 eV, a small sphere of it in water absorbs with its most prominent peak at 3.32 eV, where its cross-section for each volume is 138 μm² per μm³ and ε is −3.3 + 2.3i for the polarisation that absorbs most. The sphere's plasmon needs ε₁ near −3.5 and a small ε₂.", "From 5.94 eV to 6.79 eV, ε₁ is negative for one polarisation and positive for another, and that is the widest of several such stretches. But to count as hyperbolic it has to be larger in size than ε₂ in both, and no such range is 0.05 eV wide. Within that stretch it comes nearest at 6.60 eV, where ε is −0.47 + 3.4i across c and 0.17 + 2.9i along c."]}, "run_times": {"this_property": ["r²SCAN single point with independent-particle optics (14 atoms, 200 k-points, 100-point k-mesh for the optics, 233 bands, k·p interpolation between the k-points): 63 s on 16 vCPUs (AMD EPYC)."]}}